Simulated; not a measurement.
{"formula": "Sc4Au2ZnGa", "space_group": "R-3m", "property": "Mössbauer parameters", "of": {"nucleus": "197Au"}, "method": {"name": "r²SCAN", "program": "dft", "known_error": "Those of linear gold(I) were 11 to 38% too small, and those of square-planar gold(III) up to 1.9 mm/s off, most of all where the measured one is near zero."}, "notes": ["Spin–orbit coupling is left out, which can move the gradients at and beside Au. In our tests it moved some heavy elements' by next to nothing, and Bi's in Bi₂Se₃ by over half.", "The line was fitted to shifts from −1.47 to +2.45 mm/s, so one outside that range may be further off."], "values": {"sites": {"Au": {"isomer_shift_mm_per_s": null, "quadrupole_splitting_mm_per_s": 0.21, "Vzz_1e21_V_per_m2": 2.01, "asymmetry": 0, "Vzz_axis": "along c (towards a neighbouring Sc)"}}}, "structure": {"cell": {"a": 4.755, "c": 23.435}, "sites": [["Sc", "6c", 0, 0, 0.1254], ["Sc", "6c", 0, 0, 0.3756], ["Au", "6c", 0, 0, 0.2548], ["Zn", "3a", 0, 0, 0], ["Ga", "3b", 0, 0, 0.5]], "relaxed_in": "r²SCAN", "starting_structure": "a calculated one from the Alexandria database"}, "ground_state": {"method": "r²SCAN", "program": "dft", "energy_above_hull_meV_per_atom": 26, "magnetic_order": "none"}, "notes_on_the_results": {"notes": ["The parameters are for atoms at rest. Velocities are for the γ ray of 77.3 keV. The splitting has the sign of eQVzz, for the ground level's tabulated quadrupole moment Q of +547 mb (Stone, IAEA, INDC(NDS)-0833, 2021).", "At Au the isomer shift comes out as +5.34 mm/s.", "By Löwdin's projections in the DFT code, Au's d orbitals hold 9.57 electrons, and dxy + dx²−y² − (dxz + dyz)/2 − dz² is 0.00, with z along the axis of Vzz. These counts move charge from anions to cations, so they compare only between sites with like neighbours, and to about 0.03 electron. A positive imbalance makes Vzz more positive, but uneven p orbitals, which aren't counted, often outweigh it.", "The isomer shift is against a source in Pt, from the density at the nucleus by a straight line that is fitted to the measured shifts of 12 sites. It misses those by nearly a fifth of their range, so the shift isn't given as a value."]}, "run_times": {"this_property": ["r²SCAN single point with electric field gradients (8 atoms, 2,916 k-points): 2.5 min on 4 vCPUs (Intel Xeon).", "r²SCAN single point with electric field gradients on a coarser k-mesh as a check (8 atoms, 1,323 k-points): 51 s on 4 vCPUs (Intel Xeon).", "r²SCAN single point (8 atoms, 784 k-points): 29 s on 4 vCPUs (AMD EPYC).", "Together these used 15 vCPU-minutes."]}}